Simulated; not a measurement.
{"material": "amorphous SiO₂/largely crystalline HfO₂ with an oxide layer of 75% Al and 25% B", "family": "dipole layers between amorphous silica and largely crystalline hafnia", "design": {"dopant": "Al", "codopant": "B", "share": 25}, "added_cations_1e14_per_cm2": {"Al": 5.44, "B": 1.81}, "method": "Learned potentials made this structure. NEP89 quenched the two films, and PET-MAD relaxed them, and then, with every mass set to 25 u, melted the middle of the stack at 5000 K, held it at 3200 K for 4.5 ps, cooled it to 1400 K in 9 ps and then to 100 K, and relaxed it. r²SCAN at 500 eV (PAW, Γ point, dipole correction) then relaxed it for up to 12 steps, towards 0.12 eV/Å. Atoms tagged 0 stayed where the potentials put them, and those tagged 2 moved as one body. The undoped stacks' and crystalline oxides' values were calculated beforehand in the DFT code, with the same PAW files. A threshold shift is the vacuum step of a blank, which is the same stack with a layer of HfO₂, less this stack's.", "check_against_measurements": "This method missed its check: for six elements, differences between mean shifts were 0.32 V off, where 0.25 was allowed and predicting no change gives 0.44. That supports a large change's direction, and not its size. The other quantities are unchecked. Measured with Al alone, in other stacks: +40 mV for each 10¹⁴/cm² (Suarez-Segovia et al., IEEE Electron Device Letters), and +0.12 V for 0.56 nm of its oxide (Zheng et al., IEEE Transactions on Electron Devices, 2022). No measured shift was compared for B.", "limits": "There is no silicon channel, gate metal or fixed charge, and the layer was put at the interface by hand. The potentials have no explicit long-range electrostatics. PET-MAD's energies favour large dipoles more than r²SCAN's do, so it probably exaggerates differences between layers. The slab's free faces can set its gap. The melt's height is fixed by an assumed volume for each oxide, which the added thickness mostly repeats.", "note": "This is one small glass. Its step scatters from glass to glass by 0.6 to 1.2 V, depending on the layer, so only the mean of many is a prediction. A state's shares are as the DFT code divides it among the atoms, and another division would give other shares.", "zero_of_the_shifts": "The blank only adds HfO₂ to HfO₂, which should shift nothing, yet its vacuum step lies 0.26 ± 0.05 V from that of the stack with no layer, for an unknown cause. So the zero of these shifts is unsure by about that much, and those from the blank were mostly more negative than the measured ones.", "threshold_shift_of_all_cells_V": {"mean": 0.13, "standard_error": 0.077, "cells": 128, "mean_from_the_stack_with_no_layer": 0.394}, "r2SCAN": {"vacuum_step_hafnia_less_silica_eV": -2.607, "slab_gap_eV": 3.511, "highest_filled_state_shares": {"Si": 0.03, "O": 0.95, "Hf": 0.0, "Al": 0.02, "B": 0.0}, "lowest_empty_state_shares": {"Si": 0.0, "O": 0.41, "Hf": 0.59, "Al": 0.0, "B": 0.0}, "threshold_shift_V": 0.632, "largest_force_left_eV_per_angstrom": 0.074, "dopants": {"Al": {"effective_coordination_number": 3.9, "oxygen_bond_angstrom": 1.767, "share_of_its_oxygens_on_Si": 0.55, "share_of_its_oxygens_on_Hf": 0.5}, "B": {"effective_coordination_number": 2.74, "oxygen_bond_angstrom": 1.374, "share_of_its_oxygens_on_Si": 0.33, "share_of_its_oxygens_on_Hf": 0.67}}, "Si_O_Si_bridges": 40, "oxygens_on_one_Si": 16, "O_O_bonds": 0}, "structure_from_the_learned_potentials": {"cell_angstrom": [10.5, 10.5, 29.0], "elements": "Si Si O O O Si O Si Si O O Si O O Si O O O O O O Si O O Si Si Si Si O O O Si O O O O Si O Si O O O O O Si O O O Si O O Si O Si O O Si O O O Si O Si O O O O O Si O Si O O O O Hf O Hf O Hf O O Hf O Hf Hf O O Hf O O O Hf O Hf O Hf O O O Hf O Hf O Hf Hf O Hf O O O O O O O O O O O O Hf O O O O Hf Hf O O Hf O O O Hf Hf Hf O Hf O O Hf O O O Al Al Al Al B O O O O Al O O O O O Al O O B O", "tags": "01101100010001111011011010111101100111011111110010010011101000001100010021211111222212222112121221111122111221211121212122121212122221222111221111111111111111111111", "positions_angstrom": [[5.265, 9.789, 6.469], [7.608, 5.711, 9.552], [0.287, 3.716, 11.558], [4.364, 3.748, 6.874], [8.6, 4.999, 10.632], [1.28, 2.778, 12.47], [2.082, 4.79, 7.524], [4.171, 7.804, 8.482], [0.012, 1.104, 7.196], [5.43, 10.476, 10.974], [4.382, 6.175, 8.202], [0.307, 8.926, 6.204], [2.952, 1.602, 7.679], [7.297, 9.851, 17.5], [10.043, 7.913, 11.315], [7.417, 3.669, 14.222], [6.928, 6.108, 13.208], [5.263, 8.869, 7.846], [0.819, 3.047, 14.016], [0.707, 9.06, 11.642], [6.665, 4.502, 8.995], [4.671, 9.097, 11.335], [1.829, 2.932, 9.405], [0.81, 10.486, 6.308], [7.921, 9.803, 15.915], [8.231, 9.89, 6.441], [2.48, 6.382, 14.021], [7.083, 7.261, 12.09], [1.274, 1.123, 12.241], [3.278, 9.56, 12.119], [0.596, 0.721, 8.694], [6.341, 4.854, 14.09], [8.032, 0.723, 15.26], [3.448, 6.298, 5.833], [4.139, 8.991, 5.543], [8.667, 7.816, 12.25], [1.888, 10.24, 11.563], [6.501, 2.689, 11.077], [2.056, 1.378, 9.012], [3.022, 5.815, 12.546], [9.397, 8.419, 9.939], [2.879, 7.943, 14.169], [6.853, 6.772, 10.53], [5.617, 1.422, 13.544], [10.204, 4.892, 10.604], [3.47, 2.367, 14.914], [1.498, 8.148, 5.413], [10.365, 4.466, 9.001], [4.802, 1.512, 14.926], [6.758, 9.815, 5.783], [2.825, 8.132, 7.624], [5.744, 3.51, 9.922], [8.307, 6.558, 8.294], [2.994, 7.885, 6.016], [4.178, 8.171, 10.059], [2.529, 0.344, 10.149], [3.864, 4.471, 12.166], [8.932, 0.849, 6.833], [0.204, 6.411, 11.058], [9.318, 9.075, 5.515], [3.603, 5.219, 7.094], [0.397, 2.699, 7.085], [4.455, 2.186, 7.48], [5.073, 0.924, 6.643], [4.542, 4.372, 10.657], [2.825, 3.212, 12.205], [5.297, 2.321, 8.879], [10.45, 8.149, 7.623], [1.056, 3.74, 8.194], [5.786, 8.279, 12.243], [9.045, 8.014, 8.452], [8.076, 9.159, 7.874], [2.147, 5.616, 23.527], [9.1, 6.506, 15.534], [9.143, 5.616, 23.524], [9.182, 8.407, 18.325], [5.55, 6.98, 19.59], [3.883, 5.61, 19.434], [5.859, 9.729, 19.839], [7.424, 0.659, 19.327], [9.136, 2.806, 23.583], [2.142, 0.365, 23.533], [0.394, 1.657, 23.161], [0.398, 0.404, 21.577], [5.789, 3.275, 17.894], [9.149, 9.495, 22.064], [9.148, 0.367, 23.535], [0.393, 3.13, 21.775], [3.895, 6.905, 23.159], [7.57, 2.038, 17.809], [2.243, 6.952, 19.779], [5.644, 8.055, 23.586], [7.35, 5.908, 19.493], [5.64, 0.365, 23.52], [2.237, 8.421, 18.404], [7.403, 0.398, 21.577], [2.146, 4.243, 22.056], [9.133, 4.516, 19.958], [2.028, 4.449, 19.726], [4.984, 8.046, 16.089], [9.114, 3.339, 18.241], [3.969, 9.566, 18.161], [9.14, 4.241, 22.057], [7.381, 5.652, 21.577], [0.368, 5.925, 19.466], [3.998, 0.485, 19.533], [9.102, 1.741, 19.732], [5.638, 4.245, 22.06], [2.147, 2.808, 23.584], [9.156, 3.303, 16.126], [2.145, 8.058, 23.585], [0.456, 7.52, 18.103], [0.472, 2.6, 18.477], [3.891, 4.03, 17.999], [7.399, 8.376, 21.774], [2.576, 1.725, 18.994], [5.64, 5.613, 23.538], [9.104, 9.779, 19.771], [3.883, 0.396, 21.572], [7.458, 7.377, 17.99], [5.646, 9.487, 22.056], [5.637, 2.806, 23.584], [3.825, 6.83, 17.771], [3.896, 8.372, 21.766], [9.138, 7.016, 19.809], [3.89, 1.656, 23.153], [10.459, 4.865, 15.659], [3.892, 3.12, 21.759], [5.642, 4.466, 19.907], [7.394, 6.905, 23.161], [0.398, 8.376, 21.764], [0.399, 5.653, 21.572], [7.387, 3.126, 21.765], [0.49, 0.89, 19.483], [0.398, 6.909, 23.155], [2.146, 9.494, 22.058], [3.899, 5.649, 21.575], [5.624, 8.34, 18.078], [1.562, 3.704, 16.495], [2.11, 9.803, 19.952], [7.39, 1.659, 23.155], [9.15, 8.056, 23.587], [2.137, 9.193, 16.39], [10.284, 5.082, 17.714], [5.862, 1.34, 11.886], [1.823, 2.412, 15.317], [7.688, 2.459, 15.451], [4.532, 6.31, 16.074], [1.306, 10.284, 16.618], [7.319, 4.568, 17.993], [5.544, 1.746, 19.235], [3.247, 5.636, 15.222], [7.533, 8.442, 15.036], [3.647, 9.002, 15.308], [5.052, 4.31, 13.243], [1.235, 0.882, 15.907], [4.469, 0.012, 15.386], [0.927, 5.962, 14.284], [9.331, 8.869, 16.248], [2.131, 3.341, 18.206], [0.606, 10.134, 17.868], [5.844, 2.314, 16.016], [8.665, 7.737, 15.494], [5.896, 5.327, 15.609]]}, "structure_after_r2SCAN": {"cell_angstrom": [10.5, 10.5, 29.0], "elements": "Si Si O O O Si O Si Si O O Si O O Si O O O O O O Si O O Si Si Si Si O O O Si O O O O Si O Si O O O O O Si O O O Si O O Si O Si O O Si O O O Si O Si O O O O O Si O Si O O O O Hf O Hf O Hf O O Hf O Hf Hf O O Hf O O O Hf O Hf O Hf O O O Hf O Hf O Hf Hf O Hf O O O O O O O O O O O O Hf O O O O Hf Hf O O Hf O O O Hf Hf Hf O Hf O O Hf O O O Al Al Al Al B O O O O Al O O O O O Al O O B O", "tags": "01101100010001111011011010111101100111011111110010010011101000001100010021211111222212222112121221111122111221211121212122121212122221222111221111111111111111111111", "positions_angstrom": [[5.265, 9.789, 6.469], [7.618, 5.702, 9.535], [0.295, 3.682, 11.556], [4.364, 3.748, 6.874], [8.602, 4.981, 10.627], [1.319, 2.694, 12.365], [2.082, 4.79, 7.524], [4.171, 7.804, 8.482], [0.012, 1.104, 7.196], [5.533, 10.345, 10.836], [4.382, 6.175, 8.202], [0.307, 8.926, 6.204], [2.952, 1.602, 7.679], [7.586, 9.493, 17.286], [10.069, 7.869, 11.301], [7.595, 3.438, 13.974], [6.951, 5.94, 13.091], [5.263, 8.869, 7.846], [0.947, 2.908, 13.957], [0.763, 8.992, 11.618], [6.665, 4.502, 8.995], [4.721, 9.032, 11.313], [1.822, 2.927, 9.412], [0.81, 10.486, 6.308], [8.163, 9.465, 15.686], [8.231, 9.89, 6.441], [2.61, 6.191, 13.868], [7.107, 7.19, 12.073], [1.257, 1.047, 12.176], [3.349, 9.576, 12.102], [0.596, 0.721, 8.694], [6.483, 4.602, 13.918], [8.255, 0.396, 15.042], [3.448, 6.298, 5.833], [4.139, 8.991, 5.543], [8.694, 7.749, 12.245], [1.932, 10.182, 11.514], [6.64, 2.61, 10.986], [2.056, 1.378, 9.012], [3.127, 5.642, 12.404], [9.4, 8.397, 9.947], [3.069, 7.729, 13.978], [6.868, 6.771, 10.502], [5.904, 1.164, 13.373], [10.206, 4.866, 10.597], [3.663, 2.003, 14.676], [1.498, 8.148, 5.413], [10.365, 4.466, 9.001], [5.037, 1.213, 14.724], [6.758, 9.815, 5.783], [2.825, 8.132, 7.624], [5.82, 3.459, 9.893], [8.307, 6.558, 8.294], [2.994, 7.885, 6.016], [4.168, 8.115, 10.07], [2.556, 0.312, 10.114], [3.948, 4.29, 12.087], [8.932, 0.849, 6.833], [0.227, 6.37, 11.051], [9.318, 9.075, 5.515], [3.603, 5.219, 7.094], [0.397, 2.699, 7.085], [4.455, 2.186, 7.48], [5.073, 0.924, 6.643], [4.598, 4.268, 10.599], [2.874, 3.062, 12.115], [5.297, 2.321, 8.879], [10.45, 8.149, 7.623], [1.056, 3.74, 8.194], [5.81, 8.213, 12.266], [9.045, 8.014, 8.452], [8.076, 9.159, 7.874], [2.42, 5.182, 23.282], [9.231, 6.124, 15.32], [9.415, 5.182, 23.279], [9.481, 8.034, 18.066], [5.815, 6.554, 19.337], [4.147, 5.195, 19.2], [6.121, 9.302, 19.612], [7.682, 0.26, 19.11], [9.409, 2.373, 23.338], [2.414, -0.068, 23.288], [0.666, 1.224, 22.916], [0.67, -0.03, 21.333], [6.059, 2.897, 17.714], [9.422, 9.061, 21.819], [9.42, -0.067, 23.29], [0.666, 2.696, 21.53], [4.168, 6.472, 22.915], [7.791, 1.664, 17.646], [2.506, 6.531, 19.554], [5.917, 7.622, 23.342], [7.645, 5.526, 19.251], [5.913, -0.069, 23.275], [2.525, 7.99, 18.164], [7.675, -0.035, 21.332], [2.418, 3.809, 21.811], [9.404, 4.117, 19.722], [2.287, 4.025, 19.515], [5.192, 7.711, 15.881], [9.367, 2.936, 17.999], [4.242, 9.152, 17.94], [9.413, 3.807, 21.813], [7.653, 5.218, 21.332], [0.627, 5.524, 19.221], [4.25, 0.072, 19.293], [9.361, 1.336, 19.515], [5.91, 3.812, 21.815], [2.42, 2.374, 23.339], [9.332, 2.943, 15.892], [2.418, 7.624, 23.34], [0.743, 7.126, 17.848], [0.722, 2.2, 18.262], [4.139, 3.616, 17.804], [7.672, 7.942, 21.53], [2.824, 1.297, 18.748], [5.913, 5.18, 23.293], [9.384, 9.371, 19.546], [4.155, -0.037, 21.327], [7.742, 7.008, 17.772], [5.918, 9.053, 21.811], [5.91, 2.372, 23.339], [4.068, 6.448, 17.565], [4.168, 7.938, 21.522], [9.428, 6.636, 19.564], [4.162, 1.222, 22.908], [10.671, 4.52, 15.421], [4.164, 2.686, 21.514], [5.918, 4.046, 19.676], [7.667, 6.471, 22.916], [0.67, 7.942, 21.52], [0.672, 5.219, 21.328], [7.66, 2.692, 21.52], [0.725, 0.478, 19.245], [0.67, 6.476, 22.91], [2.419, 9.06, 21.813], [4.172, 5.215, 21.331], [5.91, 7.947, 17.853], [1.82, 3.36, 16.33], [2.359, 9.369, 19.702], [7.663, 1.226, 22.911], [9.422, 7.622, 23.342], [2.399, 8.905, 16.202], [10.511, 4.703, 17.483], [6.062, 1.193, 11.704], [2.028, 2.096, 15.132], [7.886, 2.154, 15.126], [4.709, 5.99, 15.869], [1.516, 9.953, 16.392], [7.587, 4.196, 17.769], [5.782, 1.326, 19.021], [3.371, 5.397, 15.046], [7.696, 8.102, 14.858], [3.902, 8.728, 15.112], [5.148, 4.056, 13.14], [1.424, 0.549, 15.67], [4.758, -0.288, 15.205], [1.066, 5.778, 14.144], [9.564, 8.496, 15.972], [2.383, 2.928, 18.002], [0.761, 9.771, 17.609], [6.083, 2.011, 15.8], [8.837, 7.368, 15.267], [6.062, 4.993, 15.466]]}, "run_times": ["melt and quench of 2 cells with the learned potential PET-MAD, 64 runs (164 atoms): 2,180 to 7,327 s each on 4 vCPUs (AMD EPYC, Intel Xeon).", "r²SCAN relaxation, 128 runs (164 atoms): 112 to 1,046 s each on 16 vCPUs (AMD EPYC, Intel Xeon).", "HSE06 single point, 4 runs (164 atoms): 366 to 703 s each on 16 vCPUs (AMD EPYC)."]}